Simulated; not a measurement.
{"fragment": "WF2", "formula": "WF2", "face": "tetragonal WSi₂(112)", "about": "Part of a network of reactions for the thermal atomic layer deposition of WSi2 on itself. The slab was cut from the crystal at rev-vdW-DF2's lattice (a = 3.226, c = 7.858 Å), and is 8.4 Å thick, with its lowest 57% of atoms held and Si outermost. In rev-vdW-DF2 it had the lowest surface energy of 19 endings of 9 low-index faces that aren't polar, each in its smallest cell, at chemical potentials midway between those of the film's equilibria with its two neighbouring solids. In rev-vdW-DF2's tests of this slab with Cl, CO and an adatom, a finer k-mesh than the energies' moved an energy of adsorption by up to 0.005 eV (0.3%), a wider cell (where the site was the same) by 0.04 eV (2.4%), and more held layers by 0.09 eV (5.5%), where the percentages are of those energies' mean size. Its outer atoms shift off their symmetric places, in patterns that lie within 0.02 eV a cell of one another. The film is taken to be this form of the crystal, though it may grow in another, or be amorphous.", "method": "Plane-wave PAW DFT. rev-vdW-DF2 made the structures and vibrations, from starts that learned potentials proposed, and r²SCAN+rVV10, optB88-vdW and RPBE are single points on those structures. optB88-vdW is close kin to rev-vdW-DF2, so their agreement shows little, and RPBE has no dispersion, so it binds large fragments too weakly. A star marks what is adsorbed. Each fragment is alone in its cell on a clean face, where a film that grows is crowded and rough. Energies are electronic, with no zero-point energy unless they say so. The slab is W24Si60, with its lowest 48 atoms held, in a cell of 1.24 nm² by 25 Å, with a dipole correction. Its k-mesh is 2×2 shifted for structures and 3×3 for energies, which are extrapolated from a Gaussian smearing of 0.2 eV. Each energy had a search for lower electronic states. rev-vdW-DF2's also tested for a magnet, and the other methods have spin only where it found one. Free molecules and solids were relaxed in rev-vdW-DF2 too, in cells and meshes of their own, and each method has one cutoff for them and the slab. Atoms count as bonded within 1.22 times the sum of their covalent radii plus 0.1 Å, and hollows of different stacking aren't told apart. Wavenumbers are with the slab held still, so by the reduced mass the stretch of a bond to one of its atoms is too low, by up to about half where that atom is much the lighter.", "search": "The learned potential PET-MAD relaxed 112 starts, which were made by docking it at random sites. It then tried 64 changes to the lowest. Another learned potential relaxed 144 more starts. DFT relaxed 3 of the proposed structures.", "known_errors": ["Against 9 binding energies of H, O and small molecules on Ru, Rh and Ir, derived from measurements, the mean absolute error was 0.33 eV (29% of the mean size) in rev-vdW-DF2, 0.49 (43%) in r²SCAN+rVV10, 0.33 (29%) in optB88-vdW and 0.29 (25%) in RPBE. In rev-vdW-DF2, all of them were too strong. RPBE's error is mostly that of NH₃ and two alkanes, which it binds too weakly or not at all. In rev-vdW-DF2, 7 differences between them of over 0.2 eV (0.61 on average) were 25% off, and 100% had the right sign. So rev-vdW-DF2 missed our pass mark (0.2 eV and 25%, with differences under 50% off and 85% right in sign). Trends between faces are barely tested. No measured case had a halogen, a precursor or a large ligand, or was on Mo or a compound.", "In all 26 whole reactions that were checked against tabulated enthalpies (of metal halides, carbonyls and RuO₄), all four methods put the way from the gaseous precursor to the film too far uphill, by a mean 1.6 to 1.9 eV a molecule (47% to 57% of the mean size). Their spread doesn't show this error, and how it's shared among the steps is unknown.", "A random 75 early fragments were searched again, about three times as hard and from another seed. In rev-vdW-DF2 that found a state over 0.1 eV lower (3% of a mean formation energy) in 6 of them, by at most 0.8 eV. The larger ones among them had had about 50 to 65 starts on PET-MAD, where later ones have 112."], "first_starts_that_became_something_else_on_PET-MAD": {"WF* + F*": 23, "W* + 2 F*": 1}, "formation_energy_eV": {"reaction": "W(solid) + 2 HF(g) → WF2* + H2(g)", "rev-vdW-DF2": -1.27, "r²SCAN+rVV10": -1.4, "optB88-vdW": -1.42, "RPBE": -1.03, "range": "0.39 eV, 30% of their mean size (0.15 eV without RPBE)", "signs": "agree"}, "in_rev-vdW-DF2": {"bonded": "W to 5 Si and 2 W", "bonds_to_the_slab_Å": {"W1–Si(s)": [2.5, 2.57, 2.65, 2.65, 2.66], "W1–W(s)": [3.29, 3.32]}, "own_bonds_Å": {"W1–F2": 1.93, "W1–F3": 1.93}, "bader_charge_e": -0.12, "bader_charges_e": {"W1": 1.18, "F2": -0.65, "F3": -0.65}, "work_function_eV": {"clean": 4.63, "with_it": 5.33}, "d_band_centre_of_the_bonded_atoms_when_clean_eV": -0.31, "largest_move_of_a_slab_atom_Å": 0.32, "wavenumbers_cm-1": "51 76 96 127 130 176 294 524 574", "poses_and_their_eV_above_it_on_the_structures_mesh": [["W to 5 Si and 2 W", 0.0], ["W to 5 Si and 2 W", 0.08]], "structure_Å": "W1 0.00 0.00 0.87; F2 -1.01 0.52 2.43; F3 1.29 -0.31 2.26; Si(s) -0.02 -0.02 -1.78; W(s) -0.80 2.43 -1.20; W(s) 2.46 -0.78 -1.23; Si(s) -1.64 -1.61 -0.46; Si(s) 1.57 1.54 -0.32; Si(s) -2.36 0.82 -0.04; Si(s) 0.80 -2.28 0.00"}, "doubts": ["Some of these results are doubtful; see the notes after them."], "notes_on_the_results": {"doubts": ["In DFT 1 of its 3 starts didn't stay whole, and the lowest of those became WF* + F*, so this minimum may be a high and short-lived one, whose energy is no guide to how strongly the face binds it."]}, "run_times": ["a search for a fragment's poses with the learned potential PET-MAD (87 atoms): 673 s on 16 vCPUs (AMD EPYC).", "relaxations with a learned potential, and not DFT (87 atoms): 15 s on one shared H100.", "rev-vdW-DF2 relaxation of a slab, 4 runs (84 to 87 atoms): 26 to 244 s each on 16 vCPUs (AMD EPYC).", "rev-vdW-DF2 single point on a slab, with a search for lower electronic states, 3 runs (84 to 87 atoms): 16 to 296 s each on 16 vCPUs (AMD EPYC).", "r²SCAN+rVV10 single point on a slab, with a search for lower electronic states, 2 runs (84 to 87 atoms): 82 to 151 s each on 16 vCPUs (AMD EPYC).", "optB88-vdW single point on a slab, with a search for lower electronic states, 2 runs (84 to 87 atoms): 29 to 65 s each on 16 vCPUs (AMD EPYC).", "RPBE single point on a slab, with a search for lower electronic states, 2 runs (84 to 87 atoms): 19 to 35 s each on 16 vCPUs (AMD EPYC).", "rev-vdW-DF2 force constants of an adsorbate by finite differences in the DFT code (87 atoms): 313 s on 16 vCPUs (AMD EPYC)."]}